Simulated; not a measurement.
{"formula": "Pd2In", "space_group": "Pnma", "property": "electric field gradients and quadrupole couplings", "method": {"name": "r²SCAN", "program": "dft", "known_error": "In our tests on 74 crystals, 83 quadrupole couplings of various elements lay typically 10% from the measured ones, and within 25% four times in five, though small ones can be far off."}, "notes": ["The gradients are for atoms at rest. Vzz is the tensor's principal value of largest size. A coupling is the size of eQVzz/h, for the isotope's tabulated quadrupole moment Q (Stone, IAEA, INDC(NDS)-0833, 2021). A site's number counts its element's sites in the structure's order.", "Spin–orbit coupling is left out, which can move the gradients at and beside In. In our tests it moved some heavy elements' by next to nothing, and Bi's in Bi₂Se₃ by over half."], "caution": "Some of these results are doubtful; see the notes after them.", "values": {"sites": {"Pd1": {"Vzz_1e21_V_per_m2": null}, "Pd2": {"Vzz_1e21_V_per_m2": null}, "In": {"Vzz_1e21_V_per_m2": 6.62, "asymmetry": 0.38, "Vzz_axis": "at 66° to its shortest bond (to Pd)", "isotope": "115In", "quadrupole_coupling_size_MHz": 124, "highest_NQR_line_MHz": 20.4}}}, "structure": {"cell": {"a": 5.664, "b": 4.216, "c": 8.305}, "sites": [["Pd", "4c", 0.0701, 0.25, 0.2299], ["Pd", "4c", 0.1564, 0.25, 0.5723], ["In", "4c", 0.1765, 0.25, 0.8997]], "relaxed_in": "r²SCAN", "starting_structure": "a calculated one from the Materials Project"}, "ground_state": {"method": "r²SCAN", "program": "dft", "energy_above_hull_meV_per_atom": 0, "magnetic_order": "none"}, "notes_on_the_results": {"notes": ["In 10²¹ V/m², Vzz comes out as −5.42 (asymmetry 0.04) at Pd1 and +4.26 (asymmetry 0.11) at Pd2. That isn't given as a value, since it's what is left of large parts that cancel, on which our codes have disagreed.", "By Löwdin's projections, In's p orbital along the axis of Vzz holds 0.64 electrons, and the two across it 0.71 each on average. These counts move charge from anions to cations, so they compare only between sites with like neighbours, and to about 0.03 electron. So small an imbalance says little about the gradient."]}, "run_times": {"this_property": ["r²SCAN single point with electric field gradients, 2 runs (12 atoms): 13 s (480 k-points) and 24 s (972 k-points) on 16 vCPUs.", "r²SCAN single point (12 atoms, 480 k-points): 16 s on 16 vCPUs (Intel Xeon).", "Together these used 14 vCPU-minutes."]}}